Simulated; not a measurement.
{"formula": "Ge2SiF8", "space_group": "C2/m", "property": "band gap", "method": {"name": "HSE06, without phonons or spin–orbit coupling, but for the values that name the coupling", "program": "dft"}, "notes": ["Coordinates of k are in the reciprocal axes of the conventional cell."], "structure": {"cell": {"a": 9.039, "b": 6.758, "c": 6.202, "beta": 122.6}, "sites": [["Ge", "4i", 0.308, 0, 0.7526], ["Si", "2a", 0, 0, 0], ["F", "4i", 0.0684, 0, 0.7957], ["F", "4i", 0.4239, 0, 0.1121], ["F", "8j", 0.1511, 0.1767, 0.1808]], "relaxed_in": "r²SCAN+rVV10", "starting_structure": "a calculated one from the Alexandria database"}, "values": {"band_gap_eV": 6.2, "gap_type": "direct", "valence_top_at": "zone-boundary point k = (0.5, 0.5, −0.5)", "conduction_bottom_at": "zone-boundary point k = (0.5, 0.5, −0.5)", "least_direct_gap_eV": 6.2, "band_gap_with_spin_orbit_eV": 6.19}, "ground_state": {"method": "r²SCAN+rVV10", "program": "dft", "energy_above_hull_meV_per_atom": 38, "band_gap_eV": 5.31, "magnetic_order": "none"}, "notes_on_the_results": {"notes": ["The valence bands are as high at a point near k = (0.61, 0.5, −0.37), to within 0.01 eV.", "The gap with spin–orbit coupling is HSE06's, less the 0.01 eV that the coupling takes from the gap in r²SCAN on this structure."], "on_the_method": {"known_error": "In our tests on 19 halides to which it gave over 6 eV, HSE06 was 2 eV narrower than the measured gap on average."}}, "run_times": {"this_property": ["HSE06 single point with band energies (11 atoms, 36 k-points, bands at 6 k-points): 14 s on 16 vCPUs (AMD EPYC).", "r²SCAN single point, 2 runs (11 atoms): 10 s (60 k-points) and 17 s (240 k-points) on 4 vCPUs (AMD EPYC).", "r²SCAN single point with band energies (11 atoms, 60 k-points, bands at 116 k-points): 10 s on 16 vCPUs (AMD EPYC).", "r²SCAN single point with band energies, 2 runs (11 atoms, 60 k-points): 10 s (bands at 15 k-points) and 13 s (bands at 47 k-points) on 4 vCPUs (AMD EPYC).", "r²SCAN+SOC single point with band energies (11 atoms, 60 k-points, with a search for the band edges over many further k-points): 12 s on 16 vCPUs (AMD EPYC).", "Together these used 13 vCPU-minutes.", "Of these, the runs added for a study of the band edges with spin–orbit coupling (methods run: r²SCAN, r²SCAN+SOC) used 9.2 vCPU-minutes.", "A calculation may also rest on runs that weren't added for it."]}}